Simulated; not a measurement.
{"formula": "La2IrPd3As4", "space_group": "P-4m2", "property": "electric field gradients and quadrupole couplings", "method": {"name": "r²SCAN", "program": "dft", "known_error": "These runs use the DFT code's usual PAW data, as the ground state did."}, "notes": ["The gradients are for atoms at rest. Vzz is the tensor's principal value of largest size. A coupling is the size of eQVzz/h, for the isotope's tabulated quadrupole moment Q (Stone, IAEA, INDC(NDS)-0833, 2021). A site's number counts its element's sites in the structure's order.", "Spin–orbit coupling is left out, which can move the gradients at and beside Ir. In our tests it moved some heavy elements' by next to nothing, and Bi's in Bi₂Se₃ by over half.", "The gradients are those of the magnetic state, whose order, uneven filling of the orbitals or slight distortion can give a site a gradient or an asymmetry that the structure's symmetry forbids. Where it makes a site's atoms differ, the largest is given. An NQR line leaves out the hyperfine field of that order, which would split it."], "caution": "Some of these results are doubtful; see the notes after them.", "values": {"sites": {"La": {"Vzz_1e21_V_per_m2": 2.53, "asymmetry": 0.68, "isotope": "139La", "quadrupole_coupling_size_MHz": 12.6, "highest_NQR_line_MHz": 2.57}, "Ir": {"Vzz_1e21_V_per_m2": -13.7, "asymmetry": 0.0, "Vzz_axis": "along c", "isotope": "191Ir", "quadrupole_coupling_size_MHz": 269, "highest_NQR_line_MHz": 135}, "Pd1": {"Vzz_1e21_V_per_m2": null}, "Pd2": {"Vzz_1e21_V_per_m2": null}, "As1": {"Vzz_1e21_V_per_m2": -10.3, "asymmetry": 0.0, "isotope": "75As", "quadrupole_coupling_size_MHz": 77.6, "highest_NQR_line_MHz": 38.8}, "As2": {"Vzz_1e21_V_per_m2": -11.0, "asymmetry": 0.0, "isotope": "75As", "quadrupole_coupling_size_MHz": 83.1, "highest_NQR_line_MHz": 41.5}, "As3": {"Vzz_1e21_V_per_m2": 0.61, "asymmetry": 0.83, "isotope": "75As", "quadrupole_coupling_size_MHz": 4.62, "highest_NQR_line_MHz": 2.56}}}, "structure": {"cell": {"a": 4.434, "c": 9.9}, "sites": [["La", "2g", 0, 0.5, 0.2499], ["Ir", "1a", 0, 0, 0], ["Pd", "1b", 0.5, 0.5, 0], ["Pd", "2g", 0, 0.5, 0.6206], ["As", "1c", 0.5, 0.5, 0.5], ["As", "1d", 0, 0, 0.5], ["As", "2g", 0, 0.5, 0.8719]], "relaxed_in": "r²SCAN", "starting_structure": "a calculated one from the Alexandria database"}, "ground_state": {"method": "r²SCAN", "program": "dft", "energy_above_hull_meV_per_atom": 105, "magnetic_order": "ferromagnetic", "kind_of_order_is_decided_in_this_method": false}, "notes_on_the_results": {"notes": ["In 10²¹ V/m², Vzz comes out as +3.42 (asymmetry 0.00) at Pd1 and +1.05 (asymmetry 0.63) at Pd2. That isn't given as a value, since it's what is left of large parts that cancel, on which our codes have disagreed.", "By Löwdin's projections in the DFT code, Ir's d orbitals hold 8.13 electrons, and dxy + dx²−y² − (dxz + dyz)/2 − dz² is −0.11, with z along the axis of Vzz. These counts move charge from anions to cations, so they compare only between sites with like neighbours, and to about 0.03 electron. A positive imbalance makes Vzz more positive, but uneven p orbitals, which aren't counted, often outweigh it.", "The gradient at Ir is less sure than the known error says.", "At La, As1, As2 and As3, a coarser mesh of k-points may change the gradient by up to a quarter, or by 0.04 × 10²¹ V/m² where it is small.", "Where the asymmetry is near 1, Vzz's sign and axis say little.", "The remaining notes are on the crystal's structure and ground state.", "The magnetic order is undecided, since the lowest states are too close to rank with confidence. DFT often gives a metal weak moments that the real one lacks, so this one's may not be real."]}, "run_times": {"this_property": ["r²SCAN single point with electric field gradients (10 atoms, 2,028 k-points, spin-polarised): 3.4 min on 16 vCPUs (Intel Xeon).", "r²SCAN single point with electric field gradients on a coarser k-mesh as a check (10 atoms, 968 k-points, spin-polarised): 6.4 min on 4 vCPUs (Intel Xeon).", "r²SCAN single point (10 atoms, 512 k-points, spin-polarised): 49 s on 16 vCPUs (AMD EPYC).", "Together these used 92 vCPU-minutes."]}}